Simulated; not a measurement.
{"formula": "Ba3Sr2Al5Sn", "space_group": "P-6m2", "property": "optical response and colour of a metal", "method": {"name": "r²SCAN", "program": "dft", "known_error": "In our tests on 21 metals, its reflectance near 633 nm missed the measured one by 4 percentage points in the median, but by 19 to 28 in copper, TiN and AuAl₂, and in an earlier test by 38 in VN."}, "notes": ["The spectrum is that of independent particles, without local fields or spin–orbit coupling. The free electrons' damping isn't calculated, but taken as 0.1 eV. The transitions between bands are smeared by 0.1 eV, and their lifetimes, which would smooth peaks and dips, are left out.", "A reflectance is a flat surface's at normal incidence, and the colour is that of its mirror reflection in daylight. They and ε are means over polarisations. The film is free-standing and has that mean ε, and the sunlight is AM1.5G. The sphere is far smaller than the wavelength, and a value for a range is a mean over photon energy. The dip is the lowest clear local minimum from 390 to 750 nm, and its place is only rough.", "The lowest plasmon is taken as the first energy at which ε₁ rises through zero with an ε₂ under 2, or under 5 if that zero is sharp. The strongest peak of energy loss can lie far higher. Over 8 eV ε₁ often grazes zero, so the plasmon can be many eV wide, and another zero could have counted. Its energy hasn't been tested against measurement."], "structure": {"cell": {"a": 5.971, "c": 11.099}, "sites": [["Ba", "1a", 0, 0, 0], ["Ba", "2h", "1/3", "2/3", 0.199], ["Sr", "2i", "2/3", "1/3", 0.3305], ["Al", "2g", 0, 0, 0.3205], ["Al", "3k", 0.1764, 0.8236, 0.5], ["Sn", "1e", "2/3", "1/3", 0]], "relaxed_in": "r²SCAN", "starting_structure": "a calculated one from the Open Quantum Materials Database"}, "values": {"unscreened_plasma_energy_of_free_electrons_eV": 2.17, "least_unscreened_plasma_energy_over_polarisations_eV": 1.88, "polarisation_of_plasmon_and_onset": "across c", "lowest_plasmon_eV": 10.36, "interband_onset_eV": null, "reflectance_percent": {"450 nm": 47, "550 nm": 52, "633 nm": 54, "650 nm": 54}, "permittivity_at_633_nm": {"ε1": 1.0, "ε2": 22}, "dip_in_reflectance": {"wavelength_nm": 480, "reflectance_percent": 45}, "interband_ε2": {"0.5 eV": 21, "0.75 eV": 26, "1 eV": 31, "1.25 eV": 28, "1.5 eV": 19, "2 eV": 21, "3 eV": 13, "5 eV": 4.2}, "colour_CIELAB": {"L*": 77, "a*": 2, "b*": 6, "C*": 6}, "sunlight_absorbed_by_an_opaque_piece_percent": 48, "daylight_through_a_10_nm_film_percent": 28, "width_of_hyperbolic_range_eV": 0.0, "absorption_of_a_small_sphere_in_water_um2_per_um3": {"400 to 700 nm": 17, "700 to 1350 nm": 5.5}, "mean_interband_ε2_from_800_to_2500_nm": 26}, "ground_state": {"method": "r²SCAN", "program": "dft", "energy_above_hull_meV_per_atom": 16, "magnetic_order": "none"}, "notes_on_the_results": {"notes": ["The free electrons' plasma energy is 2.17 eV (2.3 across c and 1.9 along c). The plasmon is given for light polarised across c, where the crystal conducts best. That polarisation's ε₁ first rises through zero at 0.37 eV, but with an ε₂ of 34 that is too damped to count as a plasmon. The lowest zero that is sharp, or has little loss, is the plasmon at 10.36 eV.", "Up to 8 eV, the mean ε₂ of the transitions between bands has local peaks of 33 at 1.1 eV and 22 at 1.9 eV. For light polarised across c, the ε₂ of the transitions between bands is already over 1 at 0.3 eV, the lowest energy that is looked at, so no onset is given. A clear window, in which it stays under 1 just above the plasmon, is looked for only where the plasmon lies under 5 eV.", "The absorption of a small sphere of it in water has no strong, clear peak between 0.5 and 5 eV, but rises to 126 μm² per μm³ by 5 eV. The sphere's plasmon needs ε₁ near −3.5 and a small ε₂.", "From 2.42 eV to 2.81 eV, ε₁ is negative for one polarisation and positive for another, and that is the widest of several such stretches. But to count as hyperbolic it has to be larger in size than ε₂ in both, and no such range is 0.05 eV wide. Within that stretch it comes nearest at 2.46 eV, where ε is −0.85 + 13i across c and 0.78 + 12i along c."]}, "run_times": {"this_property": ["r²SCAN single point with independent-particle optics (11 atoms, 256 k-points, 157 bands, k·p interpolation between the k-points): 2.0 min on 4 vCPUs (AMD EPYC)."]}}